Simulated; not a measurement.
{"formula": "BaRuInP", "space_group": "P4/nmm", "property": "Bader charges", "method": {"name": "r²SCAN+rVV10, with Bader's analysis of the density", "program": "our DFT code", "known_error": "In our tests on over 100 crystals, our DFT code's and VASP's mean charges of an element differed by 0.01 e in the median, and by about 0.3 e at most, in perchlorates, where our DFT code's match a calculation with all the electrons."}, "notes": ["A Bader charge is not an oxidation state: in a salt it's usually smaller, and in an alloy it also counts how the atoms share the space.", "Our own script averages the atoms' charges, and gives any maximum of the density on a bond between two like atoms of a non-metal or metalloid to those atoms.", "Electrons between the atoms, as in an electride, count as an atom's unless the density has a maximum there."], "structure": {"origin_choice": 2, "cell": {"a": 4.091, "c": 12.107}, "sites": [["Ba", "2c", 0.25, 0.25, 0.2333], ["Ru", "2a", 0.75, 0.25, 0], ["In", "2b", 0.75, 0.25, 0.5], ["P", "2c", 0.25, 0.25, 0.9068]], "relaxed_in": "r²SCAN+rVV10", "starting_structure": "a calculated one from the Alexandria database"}, "values": {"mean_charges_e": {"Ba": 1.23, "Ru": -0.15, "In": -0.4, "P": -0.68}, "mean_basin_volumes_Å3": {"Ba": 29.1, "Ru": 16.9, "In": 33.8, "P": 21.5}}, "ground_state": {"method": "r²SCAN+rVV10", "program": "our DFT code", "energy_above_hull_meV_per_atom": 116, "magnetic_order": "none"}, "run_times": {"this_property": ["Our DFT code, r²SCAN+rVV10 single point with Bader charges (8 atoms, 432 k-points): 26 s on 4 vCPUs (Intel Xeon)."]}}